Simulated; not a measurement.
{"formula": "Mg8ZnAl2", "space_group": "Immm", "property": "plasma frequency and Fermi velocity", "method": {"name": "r²SCAN", "program": "The DFT code and BoltzTraP2 26.3.1", "known_error": "In our tests on 28 metals, its plasma frequencies missed the measured ones by 13% in the median and were mostly too high, most of all in the magnets Fe and FeSn, at 1.7 and 2.6 times the measured."}, "notes": ["BoltzTraP2 interpolated the bands from 2800 irreducible k-points. The sums over the Fermi surface are at 300 K, without spin–orbit coupling. The plasma frequency is Drude's, unscreened. All electrons are taken to have one mean free path λ, which isn't calculated. Correlations that make electrons heavier are left out."], "structure": {"cell": {"a": 4.853, "b": 6.509, "c": 14.415}, "sites": [["Mg", "4g", 0, 0.2568, 0], ["Mg", "4i", 0, 0, 0.1798], ["Mg", "8l", 0, 0.2372, 0.3574], ["Zn", "2b", 0, 0.5, 0.5], ["Al", "4j", 0.5, 0, 0.3188]], "relaxed_in": "r²SCAN", "starting_structure": "a calculated one from the Alexandria database"}, "values": {"plasma_frequency_eV": 5.7, "rms_fermi_velocity_1e5_m_per_s": 8.61, "resistivity_times_mean_free_path_1e-16_ohm_m2": 13.8, "lowest_plasma_frequency_eV": 5.5, "highest_plasma_frequency_eV": 5.93, "resistivity_times_mean_free_path_along_best_axis_1e-16_ohm_m2": 13.4, "resistivity_times_mean_free_path_along_worst_axis_1e-16_ohm_m2": 14.1}, "ground_state": {"method": "r²SCAN", "program": "dft", "energy_above_hull_meV_per_atom": 45, "magnetic_order": "none"}, "notes_on_the_results": {"notes": ["The plasma frequency is 5.93 eV along a, 5.65 along c and 5.50 along b, with a root mean square of 5.70. On their own k-mesh, these sums have 0.35 states per eV and atom at the Fermi level.", "The resistivity times λ is 13.4 × 10⁻¹⁶ Ω m² along a, 14.0 along b and 14.1 along c, with a harmonic mean of 13.8."]}, "run_times": {"this_property": ["r²SCAN single point with band energies, 10 runs (11 atoms, 192 k-points): from 6 s (bands at 65 k-points) to 27 s (bands at 1,400 k-points) on 16 vCPUs (AMD EPYC), summing to 2.8 min.", "BoltzTraP2, band interpolation and Boltzmann transport, 5 runs (11 atoms, 8 bands): from 13 s (65 irreducible k-points) to 60 s (2,800 irreducible k-points) on 4 vCPUs (AMD EPYC), summing to 2.0 min.", "Together these used 52 vCPU-minutes."]}}